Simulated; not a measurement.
{"material": "amorphous Al₀.₅Sc₀.₅O₁.₀₉N₀.₂₇ on GaN", "family": "amorphous insulators on GaN and silicon carbide", "design": {"channel": "GaN", "host": "Al", "guest": "Sc", "share": 0.5, "nitrogen": 0.2}, "what": "one periodic stack of amorphous Al₀.₅Sc₀.₅O₁.₀₉N₀.₂₇ and GaN(0001), with two interfaces", "formula": "Al26Ga120Sc26H18N136O63", "method": "Quenched from the melt with the learned potential PET-MAD, and partly relaxed in r²SCAN with the channel's inner planes held. The barriers use this stack's line-up, HSE06 edges for the channel, and dielectric-dependent PBE0 edges for the vibrating glass. The channel is two mirrored halves, whose backs are capped with hydrogen and face each other across a gap.", "check_against_measurements": {"summary": "Barriers for holes were compared with 18 photoemission values from three groups, mostly of simple oxides on GaN. A change of insulator within one group's values was 0.63 eV off, against 1.03 eV for predicting no change, but among the metal oxides alone it was hardly better than predicting no change. Barriers for electrons failed the same check (1.6 eV off, no better than no change), and oxynitrides, the interface's own dipole and the other properties are unchecked.", "properties": {"barrier for holes": {"bar": "missed, with an error in a change of 0.63 eV, where 0.5 was allowed and predicting no change gives 1.03", "least_change_taken_as_resolved": "0.65 eV"}}, "failed": {"barrier for electrons": "an error in a change of 1.63 eV, against a bar of 0.50 and 1.60 for predicting no change"}}, "known_limit": "Against 12 measured cases on GaN and SiC, ten of this method's conduction edges were within about 0.8 eV, as often high as low. MgO's was about 3 eV too low, and that of an oxide of Al and Ti 1.5 eV too high. So a change in the barrier for electrons between insulators was no better than predicting none.", "caveats": ["By our own rule, a cell is partly crystallised if its cations' strongest Bragg peak is over half a perfect crystal's. Glassy ones have 0.15 to 0.4 of it, and some lie between.", "The hybrid's gaps of these glasses can miss those of real films by about 2 eV either way. Silica's is 9.9 eV against a measured 8.9 (Afanas'ev and Stesmans, 2000), and MgO's barriers on GaN are 2.3 eV for holes and 0.1 for electrons, against a measured 1.2 and 2.8 (Supardan and colleagues, 2019)."], "against_photoemission": "This very pair wasn't compared. In the check's Al₂O₃ on GaN, the insulator's conduction edge over the channel's valence edge is 0.13 eV above the median of 3 series of measurements (whose values span 0.8 eV), and the barrier for holes is within 0.1 eV of the median of 2 series of measurements (whose values span 0.8 eV). In the check's Al₀.₆₄Ti₀.₃₆O₁.₆₈ on GaN, the insulator's conduction edge over the channel's valence edge is 1.55 eV above one group's measured value, and the barrier for holes is 0.66 eV above one group's measured value. Nitrogen moves the valence edge, and this design may miss by another amount.", "quench_ps": 13.8, "partly_crystallised": false, "strongest_bragg_peak_of_the_cations": 0.252, "barriers_ev": {"electrons": 2.291, "holes": -0.402}, "r2scan_gap_at_one_k_point_ev": 1.036, "largest_force_left_ev_angstrom": 0.092, "structure_from_learned_potential": {"lattice_angstrom": [[9.567, 5.524, 0.0], [-9.567, 5.524, 0.0], [0.0, 0.0, 46.088]], "sites_fractional": [["Ga", 0.0043, 0.5006, 0.6122], ["Ga", 0.1727, 0.8353, 0.6081], ["Ga", 0.9992, 0.995, 0.6097], ["Ga", 0.168, 0.3336, 0.6065], ["Ga", 0.3354, 0.6621, 0.608], ["Ga", 0.3348, 0.1616, 0.6092], ["Ga", 0.5019, 0.4974, 0.6044], ["Ga", 0.6652, 0.8311, 0.611], ["Ga", 0.5012, 0.996, 0.6104], ["Ga", 0.6674, 0.3318, 0.6077], ["Ga", 0.8392, 0.6677, 0.607], ["Ga", 0.8334, 0.1654, 0.6107], ["N", 0.1679, 0.665, 0.5961], ["N", 0.337, 0.9986, 0.5942], ["N", 0.1661, 0.164, 0.5958], ["N", 0.3344, 0.4961, 0.5932], ["N", 0.5016, 0.8305, 0.5949], ["N", 0.4992, 0.3292, 0.5936], ["N", 0.6705, 0.6671, 0.5947], ["N", 0.833, 0.9964, 0.5965], ["N", 0.6667, 0.1637, 0.5949], ["N", 0.8386, 0.4995, 0.596], ["N", 0.0048, 0.8336, 0.5943], ["N", 0.0017, 0.3351, 0.5953], ["Ga", 0.1663, 0.6661, 0.553], ["Ga", 0.3344, 1.0, 0.5523], ["Ga", 0.1666, 0.1659, 0.5527], ["Ga", 0.3329, 0.4996, 0.5512], ["Ga", 0.5007, 0.8337, 0.5527], ["Ga", 0.4997, 0.3317, 0.5517], ["Ga", 0.6676, 0.6681, 0.5521], ["Ga", 0.8331, 0.9997, 0.5534], ["Ga", 0.6663, 0.1654, 0.5528], ["Ga", 0.8346, 0.4996, 0.5528], ["Ga", 0.0011, 0.834, 0.5521], ["Ga", 0.9992, 0.3337, 0.5528], ["N", 0.0, 0.5, 0.5385], ["N", 0.1667, 0.8333, 0.5385], ["N", 0.0, 0.0, 0.5385], ["N", 0.1667, 0.3333, 0.5385], ["N", 0.3333, 0.6667, 0.5385], ["N", 0.3333, 0.1667, 0.5385], ["N", 0.5, 0.5, 0.5385], ["N", 0.6667, 0.8333, 0.5385], ["N", 0.5, 0.0, 0.5385], ["N", 0.6667, 0.3333, 0.5385], ["N", 0.8333, 0.6667, 0.5385], ["N", 0.8333, 0.1667, 0.5385], ["Ga", 0.0, 0.5, 0.4961], ["Ga", 0.1667, 0.8333, 0.4961], ["Ga", 0.0, 0.0, 0.4961], ["Ga", 0.1667, 0.3333, 0.4961], ["Ga", 0.3333, 0.6667, 0.4961], ["Ga", 0.3333, 0.1667, 0.4961], ["Ga", 0.5, 0.5, 0.4961], ["Ga", 0.6667, 0.8333, 0.4961], ["Ga", 0.5, 0.0, 0.4961], ["Ga", 0.6667, 0.3333, 0.4961], ["Ga", 0.8333, 0.6667, 0.4961], ["Ga", 0.8333, 0.1667, 0.4961], ["N", 0.1667, 0.6667, 0.4822], ["N", 0.3333, 1.0, 0.4822], ["N", 0.1667, 0.1667, 0.4822], ["N", 0.3333, 0.5, 0.4822], ["N", 0.5, 0.8333, 0.4822], ["N", 0.5, 0.3333, 0.4822], ["N", 0.6667, 0.6667, 0.4822], ["N", 0.8333, 1.0, 0.4822], ["N", 0.6667, 0.1667, 0.4822], ["N", 0.8333, 0.5, 0.4822], ["N", 0.0, 0.8333, 0.4822], ["N", 1.0, 0.3333, 0.4822], ["Ga", 0.1667, 0.6667, 0.4397], ["Ga", 0.3333, 1.0, 0.4397], ["Ga", 0.1667, 0.1667, 0.4397], ["Ga", 0.3333, 0.5, 0.4397], ["Ga", 0.5, 0.8333, 0.4397], ["Ga", 0.5, 0.3333, 0.4397], ["Ga", 0.6667, 0.6667, 0.4397], ["Ga", 0.8333, 1.0, 0.4397], ["Ga", 0.6667, 0.1667, 0.4397], ["Ga", 0.8333, 0.5, 0.4397], ["Ga", 0.0, 0.8333, 0.4397], ["Ga", 1.0, 0.3333, 0.4397], ["N", 0.0, 0.5, 0.4258], ["N", 0.1667, 0.8333, 0.4258], ["N", 0.0, 0.0, 0.4258], ["N", 0.1667, 0.3333, 0.4258], ["N", 0.3333, 0.6667, 0.4258], ["N", 0.3333, 0.1667, 0.4258], ["N", 0.5, 0.5, 0.4258], ["N", 0.6667, 0.8333, 0.4258], ["N", 0.5, 0.0, 0.4258], ["N", 0.6667, 0.3333, 0.4258], ["N", 0.8333, 0.6667, 0.4258], ["N", 0.8333, 0.1667, 0.4258], ["Ga", 0.0, 0.5, 0.3834], ["Ga", 0.1667, 0.8333, 0.3834], ["Ga", 0.0, 0.0, 0.3834], ["Ga", 0.1667, 0.3333, 0.3834], ["Ga", 0.3333, 0.6667, 0.3834], ["Ga", 0.3333, 0.1667, 0.3834], ["Ga", 0.5, 0.5, 0.3834], ["Ga", 0.6667, 0.8333, 0.3834], ["Ga", 0.5, 0.0, 0.3834], ["Ga", 0.6667, 0.3333, 0.3834], ["Ga", 0.8333, 0.6667, 0.3834], ["Ga", 0.8333, 0.1667, 0.3834], ["N", 0.1667, 0.6667, 0.3695], ["N", 0.3333, 1.0, 0.3695], ["N", 0.1667, 0.1667, 0.3695], ["N", 0.3333, 0.5, 0.3695], ["N", 0.5, 0.8333, 0.3695], ["N", 0.5, 0.3333, 0.3695], ["N", 0.6667, 0.6667, 0.3695], ["N", 0.8333, 1.0, 0.3695], ["N", 0.6667, 0.1667, 0.3695], ["N", 0.8333, 0.5, 0.3695], ["N", 0.0, 0.8333, 0.3695], ["N", 1.0, 0.3333, 0.3695], ["H", 0.3333, 1.0, 0.3474], ["H", 0.1667, 0.1667, 0.3474], ["H", 0.3333, 0.5, 0.3474], ["H", 0.5, 0.8333, 0.3474], ["H", 0.6667, 0.6667, 0.3474], ["H", 0.6667, 0.1667, 0.3474], ["H", 0.8333, 0.5, 0.3474], ["H", 0.0, 0.8333, 0.3474], ["H", 1.0, 0.3333, 0.3474], ["Ga", 0.0034, 0.5061, 0.0021], ["Ga", 0.1706, 0.8402, 0.0007], ["Ga", 0.9983, 0.9999, 0.9998], ["Ga", 0.1621, 0.3342, 0.9987], ["Ga", 0.3365, 0.6669, 0.9994], ["Ga", 0.3342, 0.1679, 0.0019], ["Ga", 0.4998, 0.5002, 0.0038], ["Ga", 0.6665, 0.8312, 0.0027], ["Ga", 0.5041, 0.9994, 0.999], ["Ga", 0.6708, 0.3379, 0.9979], ["Ga", 0.8332, 0.6692, 0.0012], ["Ga", 0.832, 0.1692, 0.0009], ["N", 0.1743, 0.6745, 0.0141], ["N", 0.3391, 0.003, 0.0136], ["N", 0.1651, 0.1683, 0.013], ["N", 0.329, 0.498, 0.014], ["N", 0.4995, 0.833, 0.0142], ["N", 0.5034, 0.3333, 0.0141], ["N", 0.6675, 0.6654, 0.0161], ["N", 0.8336, 0.0016, 0.0139], ["N", 0.6652, 0.1696, 0.0129], ["N", 0.833, 0.5013, 0.0138], ["N", 0.0028, 0.8375, 0.0142], ["N", 0.9982, 0.3354, 0.0143], ["Ga", 0.1685, 0.6682, 0.0565], ["Ga", 0.3345, 0.0001, 0.0564], ["Ga", 0.1661, 0.1672, 0.0561], ["Ga", 0.3319, 0.4998, 0.0566], ["Ga", 0.4993, 0.8332, 0.0565], ["Ga", 0.5013, 0.3332, 0.0566], ["Ga", 0.6674, 0.6667, 0.0576], ["Ga", 0.8339, 0.0004, 0.0566], ["Ga", 0.6661, 0.1674, 0.056], ["Ga", 0.8326, 0.4996, 0.0564], ["Ga", 0.0005, 0.8342, 0.0566], ["Ga", 0.0, 0.3334, 0.0566], ["N", 0.0, 0.5, 0.0702], ["N", 0.1667, 0.8333, 0.0702], ["N", 0.0, 0.0, 0.0702], ["N", 0.1667, 0.3333, 0.0702], ["N", 0.3333, 0.6667, 0.0702], ["N", 0.3333, 0.1667, 0.0702], ["N", 0.5, 0.5, 0.0702], ["N", 0.6667, 0.8333, 0.0702], ["N", 0.5, 0.0, 0.0702], ["N", 0.6667, 0.3333, 0.0702], ["N", 0.8333, 0.6667, 0.0702], ["N", 0.8333, 0.1667, 0.0702], ["Ga", 0.0, 0.5, 0.1127], ["Ga", 0.1667, 0.8333, 0.1127], ["Ga", 0.0, 0.0, 0.1127], ["Ga", 0.1667, 0.3333, 0.1127], ["Ga", 0.3333, 0.6667, 0.1127], ["Ga", 0.3333, 0.1667, 0.1127], ["Ga", 0.5, 0.5, 0.1127], ["Ga", 0.6667, 0.8333, 0.1127], ["Ga", 0.5, 0.0, 0.1127], ["Ga", 0.6667, 0.3333, 0.1127], ["Ga", 0.8333, 0.6667, 0.1127], ["Ga", 0.8333, 0.1667, 0.1127], ["N", 0.1667, 0.6667, 0.1266], ["N", 0.3333, 1.0, 0.1266], ["N", 0.1667, 0.1667, 0.1266], ["N", 0.3333, 0.5, 0.1266], ["N", 0.5, 0.8333, 0.1266], ["N", 0.5, 0.3333, 0.1266], ["N", 0.6667, 0.6667, 0.1266], ["N", 0.8333, 1.0, 0.1266], ["N", 0.6667, 0.1667, 0.1266], ["N", 0.8333, 0.5, 0.1266], ["N", 0.0, 0.8333, 0.1266], ["N", 1.0, 0.3333, 0.1266], ["Ga", 0.1667, 0.6667, 0.1691], ["Ga", 0.3333, 1.0, 0.1691], ["Ga", 0.1667, 0.1667, 0.1691], ["Ga", 0.3333, 0.5, 0.1691], ["Ga", 0.5, 0.8333, 0.1691], ["Ga", 0.5, 0.3333, 0.1691], ["Ga", 0.6667, 0.6667, 0.1691], ["Ga", 0.8333, 1.0, 0.1691], ["Ga", 0.6667, 0.1667, 0.1691], ["Ga", 0.8333, 0.5, 0.1691], ["Ga", 0.0, 0.8333, 0.1691], ["Ga", 1.0, 0.3333, 0.1691], ["N", 0.0, 0.5, 0.1829], ["N", 0.1667, 0.8333, 0.1829], ["N", 0.0, 0.0, 0.1829], ["N", 0.1667, 0.3333, 0.1829], ["N", 0.3333, 0.6667, 0.1829], ["N", 0.3333, 0.1667, 0.1829], ["N", 0.5, 0.5, 0.1829], ["N", 0.6667, 0.8333, 0.1829], ["N", 0.5, 0.0, 0.1829], ["N", 0.6667, 0.3333, 0.1829], ["N", 0.8333, 0.6667, 0.1829], ["N", 0.8333, 0.1667, 0.1829], ["Ga", 0.0, 0.5, 0.2254], ["Ga", 0.1667, 0.8333, 0.2254], ["Ga", 0.0, 0.0, 0.2254], ["Ga", 0.1667, 0.3333, 0.2254], ["Ga", 0.3333, 0.6667, 0.2254], ["Ga", 0.3333, 0.1667, 0.2254], ["Ga", 0.5, 0.5, 0.2254], ["Ga", 0.6667, 0.8333, 0.2254], ["Ga", 0.5, 0.0, 0.2254], ["Ga", 0.6667, 0.3333, 0.2254], ["Ga", 0.8333, 0.6667, 0.2254], ["Ga", 0.8333, 0.1667, 0.2254], ["N", 0.1667, 0.6667, 0.2393], ["N", 0.3333, 1.0, 0.2393], ["N", 0.1667, 0.1667, 0.2393], ["N", 0.3333, 0.5, 0.2393], ["N", 0.5, 0.8333, 0.2393], ["N", 0.5, 0.3333, 0.2393], ["N", 0.6667, 0.6667, 0.2393], ["N", 0.8333, 1.0, 0.2393], ["N", 0.6667, 0.1667, 0.2393], ["N", 0.8333, 0.5, 0.2393], ["N", 0.0, 0.8333, 0.2393], ["N", 1.0, 0.3333, 0.2393], ["H", 0.3333, 1.0, 0.2614], ["H", 0.1667, 0.1667, 0.2614], ["H", 0.3333, 0.5, 0.2614], ["H", 0.5, 0.8333, 0.2614], ["H", 0.6667, 0.6667, 0.2614], ["H", 0.6667, 0.1667, 0.2614], ["H", 0.8333, 0.5, 0.2614], ["H", 0.0, 0.8333, 0.2614], ["H", 1.0, 0.3333, 0.2614], ["O", 0.6438, 0.3325, 0.6472], ["O", 0.5455, 0.5045, 0.8599], ["O", 0.2673, 0.9875, 0.9055], ["Sc", 0.8845, 0.0123, 0.7762], ["O", 0.9293, 0.4142, 0.9146], ["Sc", 0.0178, 0.6979, 0.9407], ["O", 0.5503, 0.3017, 0.6981], ["O", 0.1423, 0.8824, 0.8502], ["Sc", 0.1657, 0.1651, 0.6689], ["Sc", 0.2123, 0.7811, 0.8724], ["Sc", 0.6941, 0.7883, 0.7185], ["O", 0.1759, 0.099, 0.7065], ["N", 0.0962, 0.5683, 0.7428], ["O", 0.9351, 0.1006, 0.8165], ["O", 0.442, 0.8951, 0.8097], ["O", 0.4397, 0.0891, 0.8558], ["O", 0.344, 0.1829, 0.9613], ["Sc", 0.2638, 0.0823, 0.8642], ["N", 0.372, 0.0195, 0.706], ["Al", 0.3394, 0.9953, 0.665], ["Sc", 0.5053, 0.1047, 0.8079], ["Sc", 0.1214, 0.2824, 0.8175], ["Al", 0.0168, 0.4417, 0.8799], ["Al", 0.5875, 0.8849, 0.8215], ["O", 0.641, 0.7899, 0.6511], ["O", 0.2682, 0.7362, 0.6988], ["N", 0.604, 0.6741, 0.9119], ["Sc", 0.9724, 0.1593, 0.9369], ["Al", 0.0105, 0.8252, 0.665], ["Al", 0.8539, 0.1378, 0.8448], ["O", 0.1716, 0.3459, 0.6495], ["Sc", 0.4549, 0.471, 0.7289], ["O", 0.8452, 0.694, 0.6478], ["O", 0.4548, 0.884, 0.8926], ["N", 0.6705, 0.0307, 0.8506], ["Sc", 0.8017, 0.8082, 0.9342], ["O", 0.9941, 0.0076, 0.9578], ["O", 0.1227, 0.3311, 0.9589], ["O", 0.282, 0.4606, 0.7437], ["O", 0.1136, 0.1589, 0.9083], ["O", 0.6632, 0.4832, 0.7469], ["Al", 0.0038, 0.3305, 0.6629], ["O", 0.9034, 0.1683, 0.7512], ["O", 0.353, 0.6475, 0.9576], ["O", 0.5169, 0.9797, 0.9584], ["N", 0.6461, 0.1687, 0.9091], ["O", 0.7128, 0.1438, 0.7077], ["Sc", 0.666, 0.1718, 0.6677], ["Al", 0.7441, 0.3518, 0.9191], ["O", 0.1676, 0.7129, 0.8042], ["O", 0.4068, 0.598, 0.6969], ["N", 0.8417, 0.1878, 0.6506], ["O", 0.1802, 0.8742, 0.9597], ["O", 0.5094, 0.4942, 0.6462], ["Sc", 0.9932, 0.6984, 0.8243], ["O", 0.0176, 0.2994, 0.7003], ["O", 0.6867, 0.8681, 0.7935], ["O", 0.5951, 0.7617, 0.8465], ["Al", 0.6655, 0.7073, 0.7766], ["O", 0.3802, 0.2567, 0.7456], ["O", 0.1737, 0.8521, 0.649], ["Sc", 0.6854, 0.4281, 0.7858], ["Al", 0.4892, 0.3389, 0.9478], ["O", 0.4571, 0.3479, 0.9122], ["Al", 0.562, 0.0707, 0.8763], ["N", 0.8335, 0.801, 0.7549], ["O", 0.7381, 0.493, 0.8997], ["O", 0.8157, 0.1605, 0.9607], ["O", 0.5544, 0.8636, 0.7138], ["Al", 0.2733, 0.8647, 0.7829], ["O", 0.6006, 0.1543, 0.7702], ["N", 0.8992, 0.5618, 0.7892], ["Sc", 0.1557, 0.513, 0.9369], ["Al", 0.3476, 0.4888, 0.6663], ["Sc", 0.6132, 0.8416, 0.8858], ["Al", 0.8668, 0.1368, 0.7132], ["Al", 0.8823, 0.6372, 0.881], ["O", 0.1882, 0.7076, 0.9166], ["N", 0.6142, 0.5661, 0.8028], ["O", 0.1308, 0.8451, 0.755], ["O", 0.8605, 0.4964, 0.7112], ["O", 0.1791, 0.4528, 0.8972], ["N", 0.0393, 0.7835, 0.7026], ["Sc", 0.9216, 0.6518, 0.7462], ["Al", 0.693, 0.4658, 0.7099], ["O", 0.8303, 0.6943, 0.8502], ["O", 0.8536, 0.695, 0.9619], ["O", 0.4919, 0.4898, 0.9634], ["N", 0.3391, 0.1577, 0.6506], ["O", 0.5613, 0.3017, 0.8174], ["Sc", 0.1841, 0.0557, 0.9348], ["Al", 0.6601, 0.6464, 0.838], ["O", 0.7641, 0.9796, 0.9178], ["O", 0.356, 0.3476, 0.6874], ["O", 0.656, 0.3506, 0.9562], ["O", 0.0223, 0.4956, 0.6536], ["Al", 0.3649, 0.1805, 0.7118], ["N", 0.998, 0.287, 0.8608], ["Sc", 0.3489, 0.8915, 0.9302], ["O", 0.3115, 0.0417, 0.7918], ["Al", 0.1544, 0.2919, 0.8804], ["O", 0.0183, 0.9818, 0.6502], ["O", 0.081, 0.4094, 0.7926], ["O", 0.2848, 0.2962, 0.7963], ["Al", 0.6745, 0.0652, 0.9361], ["O", 0.6519, 0.7915, 0.964], ["O", 0.3611, 0.8515, 0.7517], ["Al", 0.2314, 0.8508, 0.722], ["Sc", 0.053, 0.593, 0.6958], ["Sc", 0.4408, 0.3788, 0.8257], ["O", 0.0321, 0.5508, 0.9636], ["Sc", 0.3509, 0.6696, 0.7333], ["Al", 0.5102, 0.6453, 0.9467], ["Sc", 0.0813, 0.3715, 0.746], ["N", 0.0187, 0.6009, 0.8648], ["O", 0.3434, 0.6285, 0.6465], ["O", 0.0846, 0.0697, 0.7662], ["Al", 0.2645, 0.1591, 0.7738], ["Al", 0.6734, 0.6532, 0.6607], ["Al", 0.0633, 0.5553, 0.7831], ["Sc", 0.0213, 0.9408, 0.73], ["N", 0.6619, 0.6064, 0.6979], ["Al", 0.576, 0.5037, 0.8962], ["O", 0.94, 0.7687, 0.9088], ["Al", 0.4907, 0.3285, 0.6629], ["Sc", 0.4608, 0.796, 0.6742], ["N", 0.2501, 0.259, 0.8528], ["Sc", 0.5429, 0.0337, 0.7342], ["O", 0.5382, 0.6659, 0.7493], ["O", 0.8714, 0.9798, 0.7089], ["N", 0.4902, 0.9821, 0.6515]]}, "structure_after_r2scan": {"lattice_angstrom": [[9.567, 5.524, 0.0], [-9.567, 5.524, 0.0], [0.0, 0.0, 46.088]], "sites_fractional": [["Ga", 0.0035, 0.4994, 0.6118], ["Ga", 0.1713, 0.8342, 0.6083], ["Ga", 0.9992, 0.9949, 0.6102], ["Ga", 0.1668, 0.3324, 0.6065], ["Ga", 0.3345, 0.6617, 0.6078], ["Ga", 0.3329, 0.1602, 0.6097], ["Ga", 0.5008, 0.4963, 0.6043], ["Ga", 0.6642, 0.8298, 0.6108], ["Ga", 0.4995, 0.9948, 0.6104], ["Ga", 0.6652, 0.3304, 0.608], ["Ga", 0.8384, 0.6673, 0.607], ["Ga", 0.832, 0.1646, 0.6104], ["N", 0.167, 0.6645, 0.5958], ["N", 0.3353, 0.9976, 0.5942], ["N", 0.1651, 0.1632, 0.5956], ["N", 0.3335, 0.4954, 0.5931], ["N", 0.501, 0.8297, 0.5948], ["N", 0.4977, 0.3281, 0.5936], ["N", 0.6695, 0.6659, 0.5945], ["N", 0.8326, 0.9954, 0.5965], ["N", 0.6651, 0.1632, 0.5948], ["N", 0.8371, 0.4984, 0.5961], ["N", 0.004, 0.8332, 0.5944], ["N", 0.0011, 0.3344, 0.5949], ["Ga", 0.1661, 0.6661, 0.5531], ["Ga", 0.3343, 1.0, 0.5526], ["Ga", 0.1666, 0.1658, 0.5529], ["Ga", 0.3328, 0.4995, 0.5514], ["Ga", 0.5008, 0.8338, 0.5528], ["Ga", 0.4994, 0.3315, 0.5519], ["Ga", 0.6677, 0.6681, 0.5522], ["Ga", 0.8331, 0.9995, 0.5536], ["Ga", 0.6661, 0.1655, 0.553], ["Ga", 0.8343, 0.4994, 0.553], ["Ga", 0.0012, 0.8342, 0.5523], ["Ga", 0.9993, 0.3337, 0.5528], ["N", 0.0, 0.5, 0.5385], ["N", 0.1667, 0.8333, 0.5385], ["N", 0.0, 0.0, 0.5385], ["N", 0.1667, 0.3333, 0.5385], ["N", 0.3333, 0.6667, 0.5385], ["N", 0.3333, 0.1667, 0.5385], ["N", 0.5, 0.5, 0.5385], ["N", 0.6667, 0.8333, 0.5385], ["N", 0.5, 0.0, 0.5385], ["N", 0.6667, 0.3333, 0.5385], ["N", 0.8333, 0.6667, 0.5385], ["N", 0.8333, 0.1667, 0.5385], ["Ga", 0.0, 0.5, 0.4961], ["Ga", 0.1667, 0.8333, 0.4961], ["Ga", 0.0, 0.0, 0.4961], ["Ga", 0.1667, 0.3333, 0.4961], ["Ga", 0.3333, 0.6667, 0.4961], ["Ga", 0.3333, 0.1667, 0.4961], ["Ga", 0.5, 0.5, 0.4961], ["Ga", 0.6667, 0.8333, 0.4961], ["Ga", 0.5, 0.0, 0.4961], ["Ga", 0.6667, 0.3333, 0.4961], ["Ga", 0.8333, 0.6667, 0.4961], ["Ga", 0.8333, 0.1667, 0.4961], ["N", 0.1667, 0.6667, 0.4822], ["N", 0.3333, 1.0, 0.4822], ["N", 0.1667, 0.1667, 0.4822], ["N", 0.3333, 0.5, 0.4822], ["N", 0.5, 0.8333, 0.4822], ["N", 0.5, 0.3333, 0.4822], ["N", 0.6667, 0.6667, 0.4822], ["N", 0.8333, 1.0, 0.4822], ["N", 0.6667, 0.1667, 0.4822], ["N", 0.8333, 0.5, 0.4822], ["N", 0.0, 0.8333, 0.4822], ["N", 1.0, 0.3333, 0.4822], ["Ga", 0.1667, 0.6667, 0.4397], ["Ga", 0.3333, 1.0, 0.4397], ["Ga", 0.1667, 0.1667, 0.4397], ["Ga", 0.3333, 0.5, 0.4397], ["Ga", 0.5, 0.8333, 0.4397], ["Ga", 0.5, 0.3333, 0.4397], ["Ga", 0.6667, 0.6667, 0.4397], ["Ga", 0.8333, 1.0, 0.4397], ["Ga", 0.6667, 0.1667, 0.4397], ["Ga", 0.8333, 0.5, 0.4397], ["Ga", 0.0, 0.8333, 0.4397], ["Ga", 1.0, 0.3333, 0.4397], ["N", 0.0, 0.5, 0.4258], ["N", 0.1667, 0.8333, 0.4258], ["N", 0.0, 0.0, 0.4258], ["N", 0.1667, 0.3333, 0.4258], ["N", 0.3333, 0.6667, 0.4258], ["N", 0.3333, 0.1667, 0.4258], ["N", 0.5, 0.5, 0.4258], ["N", 0.6667, 0.8333, 0.4258], ["N", 0.5, 0.0, 0.4258], ["N", 0.6667, 0.3333, 0.4258], ["N", 0.8333, 0.6667, 0.4258], ["N", 0.8333, 0.1667, 0.4258], ["Ga", 0.0, 0.5, 0.3834], ["Ga", 0.1667, 0.8333, 0.3834], ["Ga", 0.0, 0.0, 0.3834], ["Ga", 0.1667, 0.3333, 0.3834], ["Ga", 0.3333, 0.6667, 0.3834], ["Ga", 0.3333, 0.1667, 0.3834], ["Ga", 0.5, 0.5, 0.3834], ["Ga", 0.6667, 0.8333, 0.3834], ["Ga", 0.5, 0.0, 0.3834], ["Ga", 0.6667, 0.3333, 0.3834], ["Ga", 0.8333, 0.6667, 0.3834], ["Ga", 0.8333, 0.1667, 0.3834], ["N", 0.1667, 0.6667, 0.3695], ["N", 0.3333, 1.0, 0.3695], ["N", 0.1667, 0.1667, 0.3695], ["N", 0.3333, 0.5, 0.3695], ["N", 0.5, 0.8333, 0.3695], ["N", 0.5, 0.3333, 0.3695], ["N", 0.6667, 0.6667, 0.3695], ["N", 0.8333, 1.0, 0.3695], ["N", 0.6667, 0.1667, 0.3695], ["N", 0.8333, 0.5, 0.3695], ["N", 0.0, 0.8333, 0.3695], ["N", 1.0, 0.3333, 0.3695], ["H", 0.3333, 1.0, 0.3474], ["H", 0.1667, 0.1667, 0.3474], ["H", 0.3333, 0.5, 0.3474], ["H", 0.5, 0.8333, 0.3474], ["H", 0.6667, 0.6667, 0.3474], ["H", 0.6667, 0.1667, 0.3474], ["H", 0.8333, 0.5, 0.3474], ["H", 0.0, 0.8333, 0.3474], ["H", 1.0, 0.3333, 0.3474], ["Ga", 0.0021, 0.5081, 0.001], ["Ga", 0.1691, 0.8422, 0.9999], ["Ga", 0.9961, 0.0016, 0.9991], ["Ga", 0.1604, 0.3359, 0.9981], ["Ga", 0.3353, 0.6678, 0.9989], ["Ga", 0.3333, 0.1698, 0.0019], ["Ga", 0.499, 0.502, 0.0037], ["Ga", 0.6652, 0.8327, 0.0024], ["Ga", 0.5016, 0.9998, 0.9987], ["Ga", 0.6692, 0.3387, 0.9978], ["Ga", 0.8321, 0.671, 0.0007], ["Ga", 0.8295, 0.1702, 0.0007], ["N", 0.1733, 0.676, 0.0137], ["N", 0.3376, 0.0043, 0.0136], ["N", 0.1633, 0.1696, 0.0129], ["N", 0.3278, 0.4989, 0.014], ["N", 0.4981, 0.834, 0.0142], ["N", 0.5027, 0.3352, 0.0143], ["N", 0.6668, 0.6672, 0.016], ["N", 0.8323, 0.0032, 0.0139], ["N", 0.6628, 0.1701, 0.0131], ["N", 0.8322, 0.5029, 0.0135], ["N", 0.0017, 0.8394, 0.0141], ["N", 0.9965, 0.3372, 0.014], ["Ga", 0.1684, 0.6684, 0.0561], ["Ga", 0.3343, 0.0, 0.0562], ["Ga", 0.1655, 0.1673, 0.0558], ["Ga", 0.3314, 0.4997, 0.0563], ["Ga", 0.499, 0.8332, 0.0563], ["Ga", 0.5013, 0.3334, 0.0566], ["Ga", 0.6674, 0.6669, 0.0574], ["Ga", 0.8338, 0.0006, 0.0564], ["Ga", 0.6656, 0.1673, 0.0558], ["Ga", 0.8326, 0.4999, 0.056], ["Ga", 0.0005, 0.8344, 0.0563], ["Ga", 0.9998, 0.3339, 0.0562], ["N", 0.0, 0.5, 0.0702], ["N", 0.1667, 0.8333, 0.0702], ["N", 0.0, 0.0, 0.0702], ["N", 0.1667, 0.3333, 0.0702], ["N", 0.3333, 0.6667, 0.0702], ["N", 0.3333, 0.1667, 0.0702], ["N", 0.5, 0.5, 0.0702], ["N", 0.6667, 0.8333, 0.0702], ["N", 0.5, 0.0, 0.0702], ["N", 0.6667, 0.3333, 0.0702], ["N", 0.8333, 0.6667, 0.0702], ["N", 0.8333, 0.1667, 0.0702], ["Ga", 0.0, 0.5, 0.1127], ["Ga", 0.1667, 0.8333, 0.1127], ["Ga", 0.0, 0.0, 0.1127], ["Ga", 0.1667, 0.3333, 0.1127], ["Ga", 0.3333, 0.6667, 0.1127], ["Ga", 0.3333, 0.1667, 0.1127], ["Ga", 0.5, 0.5, 0.1127], ["Ga", 0.6667, 0.8333, 0.1127], ["Ga", 0.5, 0.0, 0.1127], ["Ga", 0.6667, 0.3333, 0.1127], ["Ga", 0.8333, 0.6667, 0.1127], ["Ga", 0.8333, 0.1667, 0.1127], ["N", 0.1667, 0.6667, 0.1266], ["N", 0.3333, 1.0, 0.1266], ["N", 0.1667, 0.1667, 0.1266], ["N", 0.3333, 0.5, 0.1266], ["N", 0.5, 0.8333, 0.1266], ["N", 0.5, 0.3333, 0.1266], ["N", 0.6667, 0.6667, 0.1266], ["N", 0.8333, 1.0, 0.1266], ["N", 0.6667, 0.1667, 0.1266], ["N", 0.8333, 0.5, 0.1266], ["N", 0.0, 0.8333, 0.1266], ["N", 1.0, 0.3333, 0.1266], ["Ga", 0.1667, 0.6667, 0.1691], ["Ga", 0.3333, 1.0, 0.1691], ["Ga", 0.1667, 0.1667, 0.1691], ["Ga", 0.3333, 0.5, 0.1691], ["Ga", 0.5, 0.8333, 0.1691], ["Ga", 0.5, 0.3333, 0.1691], ["Ga", 0.6667, 0.6667, 0.1691], ["Ga", 0.8333, 1.0, 0.1691], ["Ga", 0.6667, 0.1667, 0.1691], ["Ga", 0.8333, 0.5, 0.1691], ["Ga", 0.0, 0.8333, 0.1691], ["Ga", 1.0, 0.3333, 0.1691], ["N", 0.0, 0.5, 0.1829], ["N", 0.1667, 0.8333, 0.1829], ["N", 0.0, 0.0, 0.1829], ["N", 0.1667, 0.3333, 0.1829], ["N", 0.3333, 0.6667, 0.1829], ["N", 0.3333, 0.1667, 0.1829], ["N", 0.5, 0.5, 0.1829], ["N", 0.6667, 0.8333, 0.1829], ["N", 0.5, 0.0, 0.1829], ["N", 0.6667, 0.3333, 0.1829], ["N", 0.8333, 0.6667, 0.1829], ["N", 0.8333, 0.1667, 0.1829], ["Ga", 0.0, 0.5, 0.2254], ["Ga", 0.1667, 0.8333, 0.2254], ["Ga", 0.0, 0.0, 0.2254], ["Ga", 0.1667, 0.3333, 0.2254], ["Ga", 0.3333, 0.6667, 0.2254], ["Ga", 0.3333, 0.1667, 0.2254], ["Ga", 0.5, 0.5, 0.2254], ["Ga", 0.6667, 0.8333, 0.2254], ["Ga", 0.5, 0.0, 0.2254], ["Ga", 0.6667, 0.3333, 0.2254], ["Ga", 0.8333, 0.6667, 0.2254], ["Ga", 0.8333, 0.1667, 0.2254], ["N", 0.1667, 0.6667, 0.2393], ["N", 0.3333, 1.0, 0.2393], ["N", 0.1667, 0.1667, 0.2393], ["N", 0.3333, 0.5, 0.2393], ["N", 0.5, 0.8333, 0.2393], ["N", 0.5, 0.3333, 0.2393], ["N", 0.6667, 0.6667, 0.2393], ["N", 0.8333, 1.0, 0.2393], ["N", 0.6667, 0.1667, 0.2393], ["N", 0.8333, 0.5, 0.2393], ["N", 0.0, 0.8333, 0.2393], ["N", 1.0, 0.3333, 0.2393], ["H", 0.3333, 1.0, 0.2614], ["H", 0.1667, 0.1667, 0.2614], ["H", 0.3333, 0.5, 0.2614], ["H", 0.5, 0.8333, 0.2614], ["H", 0.6667, 0.6667, 0.2614], ["H", 0.6667, 0.1667, 0.2614], ["H", 0.8333, 0.5, 0.2614], ["H", 0.0, 0.8333, 0.2614], ["H", 1.0, 0.3333, 0.2614], ["O", 0.6378, 0.3284, 0.6474], ["O", 0.5453, 0.5082, 0.8603], ["O", 0.2653, 0.0064, 0.9064], ["Sc", 0.8799, 0.0125, 0.7761], ["O", 0.9241, 0.4042, 0.9151], ["Sc", 0.0162, 0.7067, 0.9399], ["O", 0.545, 0.3018, 0.6988], ["O", 0.1416, 0.8778, 0.851], ["Sc", 0.1643, 0.1673, 0.6709], ["Sc", 0.209, 0.7685, 0.8693], ["Sc", 0.6955, 0.7875, 0.7185], ["O", 0.1816, 0.0988, 0.7077], ["N", 0.0924, 0.5684, 0.7425], ["O", 0.9275, 0.1003, 0.8163], ["O", 0.4297, 0.891, 0.8111], ["O", 0.4368, 0.0976, 0.8558], ["O", 0.3433, 0.1908, 0.9619], ["Sc", 0.2578, 0.0811, 0.8646], ["N", 0.3736, 0.0151, 0.7063], ["Al", 0.337, 0.9937, 0.6656], ["Sc", 0.5044, 0.1064, 0.8084], ["Sc", 0.1168, 0.2799, 0.8171], ["Al", 0.0081, 0.438, 0.88], ["Al", 0.5806, 0.8873, 0.8213], ["O", 0.6396, 0.7883, 0.6506], ["O", 0.2679, 0.7355, 0.6988], ["N", 0.6013, 0.6784, 0.9118], ["Sc", 0.9641, 0.1686, 0.9358], ["Al", 0.0094, 0.8261, 0.6654], ["Al", 0.8473, 0.1402, 0.8441], ["O", 0.1694, 0.3449, 0.6488], ["Sc", 0.4507, 0.4686, 0.728], ["O", 0.8448, 0.6959, 0.6475], ["O", 0.4477, 0.8871, 0.8917], ["N", 0.6634, 0.0366, 0.8495], ["Sc", 0.8001, 0.8156, 0.9339], ["O", 0.9877, 0.0148, 0.9576], ["O", 0.118, 0.3358, 0.9587], ["O", 0.2757, 0.456, 0.7416], ["O", 0.1055, 0.1651, 0.9085], ["O", 0.676, 0.4874, 0.7466], ["Al", 0.0018, 0.3292, 0.6626], ["O", 0.9007, 0.1671, 0.7505], ["O", 0.3494, 0.6456, 0.9578], ["O", 0.5084, 0.9795, 0.9582], ["N", 0.6367, 0.1688, 0.9093], ["O", 0.7117, 0.1415, 0.7076], ["Sc", 0.6634, 0.1702, 0.668], ["Al", 0.7406, 0.3519, 0.9194], ["O", 0.1636, 0.7111, 0.805], ["O", 0.4076, 0.6, 0.6962], ["N", 0.8387, 0.188, 0.65], ["O", 0.1767, 0.8814, 0.9595], ["O", 0.5081, 0.4938, 0.6458], ["Sc", 0.9864, 0.6973, 0.8237], ["O", 0.017, 0.2948, 0.6996], ["O", 0.6764, 0.8711, 0.7926], ["O", 0.5912, 0.7659, 0.8466], ["Al", 0.6608, 0.7121, 0.7766], ["O", 0.3825, 0.2572, 0.7467], ["O", 0.1712, 0.8506, 0.649], ["Sc", 0.6842, 0.4412, 0.7869], ["Al", 0.4893, 0.3439, 0.948], ["O", 0.4545, 0.3534, 0.9127], ["Al", 0.5567, 0.075, 0.8759], ["N", 0.8301, 0.8044, 0.7552], ["O", 0.7381, 0.4968, 0.9004], ["O", 0.8071, 0.1615, 0.9609], ["O", 0.5552, 0.8613, 0.7138], ["Al", 0.274, 0.865, 0.7841], ["O", 0.5962, 0.1353, 0.7711], ["N", 0.8989, 0.5631, 0.7895], ["Sc", 0.1537, 0.5191, 0.9361], ["Al", 0.3463, 0.4901, 0.6658], ["Sc", 0.6065, 0.8442, 0.886], ["Al", 0.8656, 0.1341, 0.7128], ["Al", 0.8798, 0.6415, 0.8809], ["O", 0.1848, 0.7154, 0.9158], ["N", 0.6107, 0.5724, 0.8031], ["O", 0.1301, 0.8457, 0.7554], ["O", 0.8596, 0.4939, 0.7087], ["O", 0.1757, 0.4583, 0.8963], ["N", 0.0394, 0.7837, 0.7029], ["Sc", 0.9176, 0.6455, 0.7455], ["Al", 0.6932, 0.465, 0.7095], ["O", 0.8276, 0.6994, 0.8502], ["O", 0.8517, 0.7019, 0.9617], ["O", 0.4951, 0.4955, 0.9636], ["N", 0.3357, 0.1556, 0.6509], ["O", 0.5545, 0.3031, 0.8158], ["Sc", 0.1808, 0.0704, 0.9353], ["Al", 0.6566, 0.6504, 0.8384], ["O", 0.7576, 0.9838, 0.9176], ["O", 0.3523, 0.3503, 0.6864], ["O", 0.6541, 0.3523, 0.9565], ["O", 0.0228, 0.4946, 0.6529], ["Al", 0.3679, 0.1739, 0.714], ["N", 0.9919, 0.286, 0.8606], ["Sc", 0.3433, 0.9042, 0.9285], ["O", 0.3088, 0.0419, 0.7924], ["Al", 0.149, 0.2943, 0.8799], ["O", 0.0205, 0.9842, 0.6505], ["O", 0.0794, 0.4092, 0.792], ["O", 0.2843, 0.301, 0.7963], ["Al", 0.6663, 0.0665, 0.9363], ["O", 0.6483, 0.7961, 0.9638], ["O", 0.3576, 0.8463, 0.7523], ["Al", 0.2299, 0.8477, 0.7229], ["Sc", 0.0535, 0.5946, 0.695], ["Sc", 0.4362, 0.3801, 0.8265], ["O", 0.0286, 0.5576, 0.9628], ["Sc", 0.3475, 0.6659, 0.7334], ["Al", 0.5087, 0.6486, 0.9467], ["Sc", 0.076, 0.3702, 0.7459], ["N", 0.0099, 0.5967, 0.8648], ["O", 0.3426, 0.6292, 0.6461], ["O", 0.0835, 0.0729, 0.7674], ["Al", 0.264, 0.1611, 0.7748], ["Al", 0.6724, 0.6527, 0.6607], ["Al", 0.0625, 0.556, 0.7831], ["Sc", 0.0231, 0.9405, 0.7313], ["N", 0.6609, 0.6045, 0.6977], ["Al", 0.575, 0.5072, 0.8965], ["O", 0.9346, 0.7741, 0.9083], ["Al", 0.4858, 0.3273, 0.6636], ["Sc", 0.4594, 0.7952, 0.6746], ["N", 0.2446, 0.2586, 0.8528], ["Sc", 0.5424, 0.0252, 0.7346], ["O", 0.5349, 0.661, 0.7487], ["O", 0.8742, 0.9795, 0.7082], ["N", 0.488, 0.9813, 0.6513]]}, "definitions": "The barrier for holes is the channel's valence edge less the insulator's, and that for electrons is the insulator's conduction edge less the channel's. By our own rule, the glass's valence edge passes over one filled level for every 20 anions, which in oxides usually puts it 0.2 to 0.7 eV under the highest, and with nitrogen can put it further. Its conduction edge passes over up to as many empty levels that are spread over fewer than ten atoms.", "run_times": ["r²SCAN and HSE06 on the channel's crystal (4 atoms): 11 s on 16 vCPUs (Intel Xeon).", "melt, quench and vibrations of the glass with PET-MAD, 6 runs (118 atoms): 1,931 to 2,620 s each on 4 vCPUs (AMD EPYC).", "r²SCAN relaxation of the glass in the DFT code, 6 runs (118 atoms): 122 to 388 s each on 16 vCPUs (AMD EPYC).", "levels of the glass in the DFT code, once with HSE06 and twice with dielectric-dependent PBE0, 6 runs (118 atoms): 204 to 395 s each on 16 vCPUs (AMD EPYC, Intel Xeon).", "melt and quench of the insulator on the channel with PET-MAD, 10 runs (299 atoms): 754 to 1,615 s each on 16 vCPUs (AMD EPYC, Intel Xeon).", "r²SCAN relaxation of the stack in the DFT code, 10 runs (389 atoms): 342 to 970 s each on 16 vCPUs (Intel Xeon)."]}